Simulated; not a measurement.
{"formula": "AgNiSbS3", "space_group": "P2_12_12_1", "property": "point defect", "of": {"defect": "N on S's site", "site": ["S", "4a", 0.1638, 0.1246, 0.911]}, "method": {"name": "r²SCAN supercell at one k-point, searched from several starting structures in PBEsol, corrected for its size, and set against HSE06's band edges", "program": "VASP 6.6.1, with our DFT code for the band edges and the permittivity, and pydefect 0.10.1 for the correction", "known_error": "Twenty-four acceptors' levels were 0.26 eV from measured ones on average, and mostly too deep; formation energies were 0.5 eV off for Schottky and Frenkel pairs, nearly all in halides, and a like calculation of neutral oxygen vacancies was 0.8 eV off."}, "notes": ["Charges from +1 to −1 were calculated, in a supercell of 96 atoms whose images lie 12.8 Å apart. There, at one mean-value k-point, away from Γ, VASP relaxed twelve defect structures with PBEsol, and then, with r²SCAN, the best at each charge that the defect held. A relaxation stops, often at its first step in the second functional, once it is predicted to gain under 4 meV more in the first or 8 meV in the second, and that gain is counted. One that runs out of steps may have up to 50 meV left. The size correction (after Kumagai and Oba) uses a static permittivity of 15 to 21 by axis. Of three sites it is on the one that is lowest at a charge of −1, by 0.02 and 0.09 eV in PBEsol. Its other charges were started only there, and on another site its levels may differ.", "N₂ is taken as no richer than at 1000 K and 1 bar, and all else is at 0 K.", "Only the nearest neighbours are listed, so longer bonds may be left out.", "The remaining notes are on the crystal's structure and ground state.", "r²SCAN puts Cu's and Ag's filled d levels too high, so such a compound's gap is typically 0.6 to 1.1 eV too narrow, and can close."], "caution": "Some of these results are doubtful; see the notes after them.", "values": {"host_band_gap_eV": 1.72, "stable_charges": [1, -1], "transition_levels": [{"charges": "+1/-1", "above_valence_band_eV": 0.46, "below_conduction_band_eV": 1.26}], "formation_energy_with_fermi_level_at_valence_band_top_eV": {"+1": 2.83, "0": 3.46, "-1": 3.76}, "formation_energy_with_fermi_level_in_mid_gap_eV": 2.9, "growth_for_these_energies": {"favours_the_defect": "most", "chemical_potentials_from_elements_at_0_K_eV": {"N": -1.03, "S": -0.49}, "in_equilibrium_with": ["the phases into which the crystal would decompose, in its place", "elemental Ag", "N₂ gas at 1000 K and 1 bar", "solid NiS", "solid AgSbS₂ from the Materials Project", "solid NiSbS from the Materials Project"]}}, "structure": {"cell": {"a": 5.075, "b": 7.727, "c": 13.024}, "sites": [["Ag", "4a", 0.0277, 0.1283, 0.4399], ["Ni", "4a", 0.018, 0.6125, 0.7445], ["Sb", "4a", -0.0054, 0.1524, 0.1333], ["S", "4a", 0.1638, 0.1246, 0.911], ["S", "4a", 0.1952, 0.3563, 0.7097], ["S", "4a", 0.2126, 0.6047, 0.8942]], "relaxed_in": "r²SCAN", "starting_structure": "a calculated one from the Open Quantum Materials Database"}, "ground_state": {"method": "r²SCAN", "program": "our DFT code", "energy_above_hull_meV_per_atom": 33, "magnetic_order": "none"}, "notes_on_the_results": {"notes": ["Aligned by the mean electrostatic potential, HSE06's valence-band top lies 0.62 eV below r²SCAN's, and its conduction-band bottom 0.44 eV above r²SCAN's, whose gap is 0.67 eV with the supercell's settings. These values leave out spin–orbit coupling, which narrows the ground state's gap by 0.02 eV. Unless it is said below, a deep level stays put while those edges move, so its depth changes by that edge's shift.", "The level (+1/−1) takes more than one electron at once (negative U), and there the charge 0 lies 0.16 eV higher.", "At a charge of −1, it has 1 Ni at 1.98 Å, 2 Sb at 2.09 to 2.20 Å and 1 Ag at 2.34 Å, where S had 1 Ni at 2.23 Å, 1 Sb at 2.47 Å and 1 Ag at 2.53 Å, and lies 0.3 Å off the site, and one Sb atom has moved 0.7 Å towards the defect's site. At a charge of +1, it has 1 S at 1.67 Å, 1 Ni at 1.92 Å and 1 Sb at 2.06 Å, where S had 1 Ni at 2.23 Å, 1 Sb at 2.47 Å and 1 Ag at 2.53 Å (of which 1 Ag is now 4.00 Å away), and lies 1.9 Å off the site.", "These energies put the crystal 33 meV per atom above its competing phases of other formulas, so it is taken as level with them, which narrows the chemical potentials' range or fixes them.", "The following capture's numbers are only for information, and aren't settled, since its level may in truth be shallow. At a charge of 0 the defect can capture an electron from the conduction-band bottom, which frees 1.42 eV. The atoms then rearrange, by 22.6 amu^½ Å in mass-weighted distance, and give 0.98 eV to phonons, so the emission peaks at 0.44 eV. Of that relaxation, 0.03 eV is the correction for the cell's size, mostly for the ions' polarisation beyond it. The motion and its forces are only those within the cell. An atom moves by 1.5 Å or more, so that distance is too long if a like site lies nearer. By the forces that set off that motion, the phonons' mean energy is 8 meV, and so the Huang–Rhys factor is 123. That makes the band 0.21 eV wide at half its height in the cold, and 0.53 eV at 300 K. The two states' parabolas cross 0.05 eV up, which is the classical barrier to capture without light. Any error in HSE06's gap passes into these energies. This capture is at the level (0/−1), 0.30 eV above the valence-band top and 1.42 eV below the conduction-band bottom. That isn't among the levels above, since the state at a charge of 0 misses being stable by 0.16 eV where it comes nearest. In that state, with one unpaired electron and 62% of the atoms' spin on one Sb, three Ni and one S, it has 1 S at 1.65 Å, 1 Ni at 1.86 Å and 1 Sb at 2.04 Å, where S had 1 Ni at 2.23 Å, 1 Sb at 2.47 Å and 1 Ag at 2.53 Å (of which 1 Ag is now 3.84 Å away), and lies 1.8 Å off the site, and one Sb atom has moved 1.2 Å towards the defect's site."]}, "run_times": {"this_property": ["Our DFT code, r²SCAN single point (24 atoms, 24 k-points): 36 s on 4 vCPUs (Intel Xeon).", "Our DFT code, HSE06 single point with band energies (24 atoms, 30 k-points, bands at 7 k-points): 3.8 min on 32 vCPUs (AMD EPYC).", "Our DFT code, r²SCAN single point with band energies (24 atoms, 48 k-points, bands at 4 k-points): 69 s on 4 vCPUs (Intel Xeon).", "Our DFT code, r²SCAN DFPT Γ-point phonons, permittivity and Born charges with their ground state (24 atoms, 80 k-points, further k-points of its own for the field's response): 9.6 min on 16 vCPUs (Intel Xeon).", "pydefect, finite-size charge corrections, 13 runs: 2 to 4 s each on 4 vCPUs, summing to 30 s.", "Its runs, timed or not, include those on the perfect crystal, and any on an element, but not those behind its hull of competing phases."]}}